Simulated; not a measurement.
{"series": "Reduction of Ti(IV) with n × chloride, at a net charge of 0, to Ti(III), with no proton", "what_changes": "the number of ligands, n", "about": "These values are gathered from the members' own records, and the series may have further members that aren't given here. A pair of members is compared in the methods that have both. The methods disagree on it if two put it in opposite orders, each by more than any stated margin, and it's otherwise too close to tell if one is within that margin. Signs are counted likewise. A percentage is null where the mean size is within the margin. Agreement between methods doesn't show that they're right.", "quantities": [{"quantity": "standard potential against the hydrogen electrode, in V, with 12 outer waters", "methods_and_checks": ["Single points in def2-TZVPD and SMD water, with any CCSD(T) in a local approximation (DLPNO) and near its basis limit, on B3LYP-D4's structures and vibrations of the lowest forms that a learned potential proposed, at 25 °C. Any CCSD(T) has ωB97M-V's outer waters. All methods share their arrangements, which scatter by about 6 kJ/mol a solute, so small differences between members may be chance. Against 76 potentials that were measured, or follow from measured constants, ωB97M-V's values with 12 outer waters were 0.20 V off on average (34% of their mean size), with a mean error of +0.12. The other methods' average misses were: PBE0-D3(BJ) 0.19, r²SCAN-D4 0.31, CCSD(T) 0.08 (on 12). Between like-charged cases that differ only in the ion or the ligand, the 104 changes were off by 35% of their measured mean size, and 96% of the 83 of 0.2 V or more had the right sign. Within one oxidation state, the 46 changes were off by 14% of their measured mean size, and 100% of the 35 of 0.2 V or more had the right sign. The check of ωB97M-V, whose marks were 0.3 V, 50% and 85%, was passed."], "members": [{"member": "n = 1", "note": "[TiCl(OH)₃(H₂O)₂] + e⁻ ⇌ [TiCl(OH)₃(H₂O)₂]⁻.", "ωB97M-V": -0.27, "PBE0-D3(BJ)": -0.38, "r²SCAN-D4": -0.83}, {"member": "n = 2", "note": "[TiOCl₂(H₂O)₃] + e⁻ ⇌ [TiCl₂(OH)₂(H₂O)₂]⁻. Its record lists a doubt.", "ωB97M-V": -0.29, "PBE0-D3(BJ)": -0.36, "r²SCAN-D4": -0.8}, {"member": "n = 3", "note": "[TiCl₃(OH)(H₂O)₂] + e⁻ ⇌ [TiCl₃(OH)(H₂O)₂]⁻.", "ωB97M-V": 0.27, "PBE0-D3(BJ)": 0.08, "r²SCAN-D4": -0.4}, {"member": "n = 4", "note": "[TiCl₄(H₂O)₂] + e⁻ ⇌ [TiCl₄(H₂O)₂]⁻.", "ωB97M-V": 0.72, "PBE0-D3(BJ)": 0.46, "r²SCAN-D4": -0.1}], "agreement": {"margin": 0.05, "all methods": {"on_each_member's_sign": {"agree": 2, "disagree": 2}, "on_each_pair's_order": {"agree": 5, "disagree": 0, "too_close_to_tell": 1}}, "PBE0-D3(BJ) against ωB97M-V": {"on_each_member's_sign": {"agree": 4, "disagree": 0}, "on_each_pair's_order": {"agree": 5, "disagree": 0, "too_close_to_tell": 1}, "mean_difference": -0.157, "mean_absolute_difference_as_percent_of_the_mean_size": 40.6, "mean_absolute_difference_in_changes_between_members_as_percent_of_their_mean_size": 18.2}, "r²SCAN-D4 against ωB97M-V": {"on_each_member's_sign": {"agree": 2, "disagree": 2}, "on_each_pair's_order": {"agree": 5, "disagree": 0, "too_close_to_tell": 1}, "mean_difference": -0.64, "mean_absolute_difference_as_percent_of_the_mean_size": 165.2, "mean_absolute_difference_in_changes_between_members_as_percent_of_their_mean_size": 29.1}}}, {"quantity": "standard potential against the hydrogen electrode, in V, with no outer waters", "methods_and_checks": ["Single points in def2-TZVPD and SMD water, with any CCSD(T) in a local approximation (DLPNO) and near its basis limit, on B3LYP-D4's structures and vibrations of the lowest forms that a learned potential proposed, at 25 °C. Each species' form was chosen by ωB97M-V, allowing for outer waters, and so needn't be its lowest without them, or in another method. Against 76 potentials that were measured, or follow from measured constants, ωB97M-V's values with no outer waters were 0.47 V off on average (83% of their mean size), with a mean error of +0.43. The other methods' average misses were: PBE0-D3(BJ) 0.36, r²SCAN-D4 0.27, LC-ωPBE-D3(BJ) 0.44, CCSD(T) 0.29 (on 12). Between like-charged cases that differ only in the ion or the ligand, the 104 changes were off by 29% of their measured mean size, and 99% of the 83 of 0.2 V or more had the right sign. Within one oxidation state, the 46 changes were off by 18% of their measured mean size, and 100% of the 35 of 0.2 V or more had the right sign. The check of ωB97M-V, whose marks were 0.3 V, 50% and 85%, was missed."], "members": [{"member": "n = 1", "note": "[TiCl(OH)₃(H₂O)₂] + e⁻ ⇌ [TiCl(OH)₃(H₂O)₂]⁻.", "ωB97M-V": -0.67, "PBE0-D3(BJ)": -0.96, "r²SCAN-D4": -1.38, "LC-ωPBE-D3(BJ)": -0.74}, {"member": "n = 2", "note": "[TiOCl₂(H₂O)₃] + e⁻ ⇌ [TiCl₂(OH)₂(H₂O)₂]⁻. Its record lists a doubt.", "ωB97M-V": -0.13, "PBE0-D3(BJ)": -0.44, "r²SCAN-D4": -0.82, "LC-ωPBE-D3(BJ)": -0.27}, {"member": "n = 3", "note": "[TiCl₃(OH)(H₂O)₂] + e⁻ ⇌ [TiCl₃(OH)(H₂O)₂]⁻.", "ωB97M-V": 0.39, "PBE0-D3(BJ)": -0.02, "r²SCAN-D4": -0.46, "LC-ωPBE-D3(BJ)": 0.32}, {"member": "n = 4", "note": "[TiCl₄(H₂O)₂] + e⁻ ⇌ [TiCl₄(H₂O)₂]⁻.", "ωB97M-V": 0.78, "PBE0-D3(BJ)": 0.32, "r²SCAN-D4": -0.15, "LC-ωPBE-D3(BJ)": 0.75}], "agreement": {"margin": 0.05, "all methods": {"on_each_member's_sign": {"agree": 2, "disagree": 2}, "on_each_pair's_order": {"agree": 6, "disagree": 0}}, "PBE0-D3(BJ) against ωB97M-V": {"on_each_member's_sign": {"agree": 3, "disagree": 0, "too_close_to_tell": 1}, "on_each_pair's_order": {"agree": 6, "disagree": 0}, "mean_difference": -0.367, "mean_absolute_difference_as_percent_of_the_mean_size": 74.6, "mean_absolute_difference_in_changes_between_members_as_percent_of_their_mean_size": 12.5}, "r²SCAN-D4 against ωB97M-V": {"on_each_member's_sign": {"agree": 2, "disagree": 2}, "on_each_pair's_order": {"agree": 6, "disagree": 0}, "mean_difference": -0.795, "mean_absolute_difference_as_percent_of_the_mean_size": 161.4, "mean_absolute_difference_in_changes_between_members_as_percent_of_their_mean_size": 17.7}, "LC-ωPBE-D3(BJ) against ωB97M-V": {"on_each_member's_sign": {"agree": 4, "disagree": 0}, "on_each_pair's_order": {"agree": 6, "disagree": 0}, "mean_difference": -0.0775, "mean_absolute_difference_as_percent_of_the_mean_size": 15.7, "mean_absolute_difference_in_changes_between_members_as_percent_of_their_mean_size": 6.8}}}]}